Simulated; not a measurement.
{"formula": "KAuUTe3", "space_group": "Cmcm", "property": "band gap", "method": {"name": "HSE06, without phonons or spin–orbit coupling", "program": "dft", "known_error": "We have no test on such magnets, and in our tests on four magnetic dioxides of actinides HSE06 missed the measured gap by 0.3 eV on average."}, "notes": ["Whether the gap is direct is judged in the zone of the magnetic cell, which is twice as large as the crystal's primitive cell and folds its bands.", "Spin–orbit coupling, which is left out, splits a partly filled f shell, and may change this gap markedly.", "The remaining notes are on the crystal's structure and ground state.", "A partly filled 5f shell has several states in r²SCAN, and a calculation can end in one that is up to 0.1 eV per atom above the lowest, with another gap and another ranking of the magnetic orders.", "The ground state's moments on uranium are the spins alone, without the orbital moments that spin–orbit coupling brings. The real moments on uranium, and their order, may be quite different, or they may vanish.", "r²SCAN+rVV10 can choose the wrong magnetic order, or give one to a crystal that really has none."], "caution": "The crystal's structure or ground state is in some doubt; see the notes after the results.", "structure": {"cell": {"a": 4.361, "b": 15.515, "c": 11.35}, "sites": [["K", "4c", 0, 0.2436, 0.25], ["Au", "4c", 0, 0.5359, 0.25], ["U", "4a", 0, 0, 0], ["Te", "4c", 0, 0.9237, 0.25], ["Te", "8f", 0, 0.3635, 0.5523]], "relaxed_in": "r²SCAN+rVV10", "starting_structure": "a calculated one from the Open Quantum Materials Database"}, "values": {"band_gap_eV": 1.25, "gap_type": "indirect", "least_direct_gap_eV": 1.46, "band_gap_with_spin_orbit_eV": null}, "ground_state": {"method": "r²SCAN+rVV10", "program": "dft", "energy_above_hull_meV_per_atom": 0, "band_gap_eV": 0.58, "band_gap_with_spin_orbit_eV": 0.47, "magnetic_order": "antiferromagnetic"}, "notes_on_the_results": {"notes": ["HSE06 with spin–orbit coupling isn't set up here for magnets. The change that the coupling makes in r²SCAN+rVV10 would leave a gap of 1.14 eV, but what it does to this partly filled shell there needn't hold in HSE06.", "The remaining notes are on the crystal's structure and ground state.", "The ground state's band edges weren't searched for again with spin–orbit coupling, so its gap with that may be too wide."]}, "run_times": {"this_property": ["HSE06 single point with band energies, 2 runs (24 atoms, 12 k-points, bands at 6 k-points, spin-polarised): 29 to 75 min each on 32 vCPUs (Intel Xeon).", "PBEsol+U single point, 2 runs (24 atoms, 4 k-points, spin-polarised): 35 s to 8.5 min each on 4 vCPUs (Intel Xeon).", "PBEsol+U search for the lowest filling of the orbitals (24 atoms, 4 k-points, spin-polarised, light settings): 7.7 min on 4 vCPUs (Intel Xeon).", "Together these used 57 vCPU-hours."]}}